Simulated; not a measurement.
{"molecule": "Ge(OMe)2", "what": "The cross section and rate for the ionisation of dimethoxogermanium by electrons, with its polarisability, in the gas", "formula": "C2H6GeO2", "ligands": {"OMe": "methoxo"}, "about": "Each species is calculated as one molecule in vacuum, in its lowest form found. Molecules are chosen to fill series, and some have never been made.", "series": ["The ions of M(OMe)2, in the gas", "The ions of Ge(OMe)X, in the gas", "The ions of GeX2, in the gas", "The ions of GeHₙ(OMe)2, in the gas", "The ions of GeH₂₋ₙ(OMe)ₙ, in the gas", "The ions of GeMeₙ(OMe)2, in the gas", "The ions of GeMe₂₋ₙ(OMe)ₙ, in the gas", "The ions of GeCl₂₋ₙ(OMe)ₙ, in the gas", "The ions of Ge(OMe)ₙ, in the gas"], "method": {"structure": "The lowest form found of the neutral, a singlet, from starts that the learned potential OrbMol-v2 proposed. It was relaxed in ωB97X-D3(BJ), in PySCF.", "cross_section": "The binary-encounter-Bethe (BEB) model of Kim and Rudd (Phys. Rev. A 50, 3954), a formula with no fitted constant, on the binding and kinetic energies of Hartree–Fock orbitals from PySCF 2.15.1. Those are in def2-TZVP. The level with the largest share (91%) of the orbital that ωB97X-D3(BJ)'s ion lacks is moved to ωB97M-V's vertical ionisation energy, as is any that lies above that, and the others keep Hartree–Fock's energies, which are often too deep. The rates depend strongly on those levels, so they're rougher than the peak. It's the total over all the ions that a collision gives, but leaves out excitation followed by autoionisation. Orbitals of like energies are listed together. Atoms beyond Ne have that basis uncontracted, and SBKJC core potentials, after Huo and Kim (Chem. Phys. Lett. 319, 576). Ionisation from those cores is left out.", "on_G₀W₀'s_levels": "The same sum, on ωB97X-D3(BJ)'s orbitals in that basis, with their binding energies from PySCF's G₀W₀ (density-fitted, by analytic continuation), and with no level moved. Each estimates a band of the photoelectron spectrum, without spin–orbit coupling, though beyond about 20 eV a real band often breaks up into satellites. Levels that DFT puts deeper than 40 eV only keep DFT's energies, and are marked so. A level's make-up is Löwdin's, in the free atoms' orbitals.", "dipole_and_polarisability": "ωB97M-V without its VV10 term, in PySCF, with all electrons in x2c-TZVPPall and diffuse functions. The polarisability is the electronic part alone, from the dipole in small static fields."}, "checks_against_measurements": ["On 13 measured peak cross sections of main-group molecules (etchants, CO2 and halides of Si, Ga, Ge and Sn), BEB on Hartree–Fock's levels is off by a mean of 1.54 Å² (20.6%), and it misses the limits that were set beforehand (20% in values, 50% in their differences, and 85% of those with the right sign). Its mean signed error is -9.8%, and its largest is 3.71 Å². Its differences between related molecules are 38% off, and 10 of the 11 that are clearly not zero have the right sign. On those 13, BEB on G₀W₀'s levels is off by 22.7%, and misses the limits too. On 7 more (alcohols, oxides of nitrogen and C2H2), which are too few to judge, the two are off by 12.5% and 20.6%, or 16.1% and 19.5% with a rough value for SiMe4.", "The rates, and the cross sections away from the peak, aren't checked.", "On 240 measured photoelectron bands up to 20 eV, of 50 small closed-shell molecules with no metal (matched in order), G₀W₀ is off by a mean of 0.24 eV (1.6%) and at most 1.0 eV, which passes the limit of 3% that was set beforehand. On 58 measured first bands of closed shells, many with heavy atoms, G₀W₀ is off by a mean of 0.15 eV (1.3%) and at most 0.5 eV, which passes the limit of 3% that was set beforehand. Radicals' aren't checked.", "On 16 measured polarisabilities (of hydrides, halides, three metallocenes and OsO4), ωB97M-V is off by a mean of 0.31 Å³ (3.6%), which passes the limit of 6% that was set beforehand, as do its trends. It had no case like this one, so this counts as unchecked."], "vertical_ionisation_energy_eV": {"ωB97M-V": 9.72, "PBE0-D3(BJ)": 9.53, "r²SCAN-D4": 9.41, "B2GP-PLYP-D3(BJ)": 9.73, "CCSD(T)": 9.8}, "Hartree–Fock_orbitals_[binding_eV,kinetic_eV,electrons]": [[10.2, 28.7, 2, "moved to the ionisation energy"], [11.7, 53.4, 2], [12.3, 48.4, 4], [13.7, 43.2, 2], [15.7, 42.7, 2], [16.5, 33.9, 2], [16.5, 44.2, 2], [16.9, 33.8, 2], [17.3, 36.7, 2], [19.2, 37.1, 2], [24.9, 40.9, 4], [36.0, 68.9, 4], [306.6, 436.0, 4], [558.9, 794.4, 4]], "BEB_cross_section_Å²": {"10 eV": 0.0413, "12 eV": 0.37, "15 eV": 1.41, "20 eV": 3.67, "30 eV": 7.39, "50 eV": 10.7, "70 eV": 11.5, "100 eV": 11.4, "200 eV": 9.28, "500 eV": 5.55, "1000 eV": 3.38}, "its_peak": {"eV": 80, "Å²": 11.6}, "BEB_rate_coefficient_for_Maxwellian_electrons_m³_per_s": {"kT = 2 eV": {"value": 2.3e-16, "with_the_methods'_highest_and_lowest_ionisation_energies": [2.3e-16, 2.7e-16]}, "kT = 3 eV": {"value": 2e-15, "with_the_methods'_highest_and_lowest_ionisation_energies": [1.9e-15, 2.1e-15]}, "kT = 5 eV": {"value": 1.3e-14, "with_the_methods'_highest_and_lowest_ionisation_energies": [1.3e-14, 1.4e-14]}, "kT = 10 eV": {"value": 7.4e-14, "with_the_methods'_highest_and_lowest_ionisation_energies": [7.3e-14, 7.5e-14]}}, "on_G₀W₀'s_levels": {"G₀W₀_levels_[binding_eV,kinetic_eV,electrons,make-up]": [[9.9, 36.5, 2, "37% O 2p, 29% Ge 4s"], [10.4, 56.9, 2, "77% O 2p"], [11.0, 53.7, 2, "65% O 2p"], [11.3, 46.3, 2, "57% O 2p"], [12.6, 44.4, 2, "40% O 2p"], [14.6, 40.4, 2, "43% C 2p, 29% O 2p"], [15.3, 32.5, 2, "49% C 2p, 25% H 1s"], [15.3, 43.3, 2, "45% O 2p, 31% C 2p"], [15.6, 32.3, 2, "48% C 2p, 24% O 2p"], [16.0, 36.7, 2, "39% C 2p, 35% O 2p"], [17.6, 36.6, 2, "37% O 2p, 23% Ge 4s"], [22.2, 42.3, 4, "37% C 2s, 30% H 1s"], [30.5, 68.9, 4, "66% O 2s"], [280.5, 435.6, 4, "99% C 1s", "DFT's"], [522.6, 793.8, 4, "100% O 1s", "DFT's"]], "BEB_cross_section_Å²": {"10 eV": 0.016, "12 eV": 0.541, "15 eV": 1.8, "20 eV": 4.58, "30 eV": 8.69, "50 eV": 12.2, "70 eV": 13.0, "100 eV": 12.8, "200 eV": 10.3, "500 eV": 6.14, "1000 eV": 3.74}, "its_peak": {"eV": 77, "Å²": 13.1}, "BEB_rate_coefficient_for_Maxwellian_electrons_m³_per_s": {"kT = 2 eV": 3e-16, "kT = 3 eV": 2.5e-15, "kT = 5 eV": 1.7e-14, "kT = 10 eV": 8.8e-14}, "agreement": "Its first level, at 9.87 eV, is 2% above ωB97M-V's vertical ionisation energy. Its peak is 13% above that on Hartree–Fock's levels, and its rate at kT = 3 eV is 27% above theirs."}, "in_ωB97M-V": {"dipole_moment_D": 1.41, "mean_polarisability_Å³": 9.82}, "atoms_in_ωB97X-D3(BJ)_Å": "Ge 0.000 0.000 0.000; C 1.408 2.225 -0.926; O 1.166 0.838 -1.074; H 0.810 2.671 -0.119; H 2.465 2.393 -0.701; H 1.163 2.742 -1.858; C 0.971 -2.051 -1.757; O 0.149 -1.626 -0.679; H 0.344 -2.533 -2.512; H 1.508 -1.216 -2.212; H 1.694 -2.783 -1.386", "run_times": ["ωB97X-D3(BJ) relaxations of a neutral species, with its vibrations, and its single points in four functionals and with spin–orbit coupling, and its ions at that structure, its Hartree–Fock orbitals and its dipole in small fields, in PySCF (11 atoms): 996 s on 4 vCPUs (AMD EPYC).", "ωB97X-D3(BJ) single points of a neutral and its cation, with the neutral's Hartree–Fock orbitals and G0W0 levels, in PySCF (11 atoms): 48 s on 4 vCPUs (Intel Xeon)."]}